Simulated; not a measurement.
{"series": "Er on Ge's site in different crystals, at a charge of +1, as a scatterer of heat", "what_changes": "the host, in order of its own conductivity", "about": "These values are gathered from the members' own records, and the series may have further members that aren't given here. A pair of members is compared in the methods that have both. The methods disagree on it if two put it in opposite orders, each by more than any stated margin, and it's otherwise too close to tell if one is within that margin. Signs are counted likewise. A percentage is null where the mean size is within the margin. Agreement between methods doesn't show that they're right.", "quantities": [{"quantity": "the thermal resistivity that 1e20 defects per cm³ add at 300 K, in m K/kW", "methods_and_checks": ["Each value is from VASP's force constants in that method, our T-matrix for one defect, and phono3py's Boltzmann equation, with our own sum over the three lowest branches. HSE06 and PBEsol take part of their force constants from r²SCAN, so the three aren't independent. Scattering by free carriers is left out, and for dopants that give them the measured added resistivity is typically four times r²SCAN's. For other impurities r²SCAN's is typically off by a factor of 1.6, either way. Both missed our pass mark of 1.5. Defects nearly always lower the conductivity, so the tally of signs says little here."], "members": [{"member": "Ge", "note": "It's rough in r²SCAN, for a reason that its own record gives. In r²SCAN the guest has moved 0.8 Å off the site of the Ge that it replaces, so it isn't a plain substitution.", "r²SCAN": 29.1}, {"member": "ordered SiGe", "note": "It's rough in HSE06, for a reason that its own record gives. In r²SCAN the guest has moved 0.8 Å off the site of the Ge that it replaces, so it isn't a plain substitution.", "r²SCAN": 25.0, "HSE06": 23.7}]}, {"quantity": "the fall in the conductivity, as a mean over directions, at 300 K with 1e20 defects per cm³, in per cent", "methods_and_checks": ["Each value is from VASP's force constants in that method, our T-matrix for one defect, and phono3py's Boltzmann equation, with our own sum over the three lowest branches. HSE06 and PBEsol take part of their force constants from r²SCAN, so the three aren't independent. Scattering by free carriers is left out, and for dopants that give them the measured added resistivity is typically four times r²SCAN's. For other impurities r²SCAN's is typically off by a factor of 1.6, either way. Both missed our pass mark of 1.5. Defects nearly always lower the conductivity, so the tally of signs says little here."], "members": [{"member": "Ge", "note": "It's rough in r²SCAN, for a reason that its own record gives. In r²SCAN the guest has moved 0.8 Å off the site of the Ge that it replaces, so it isn't a plain substitution.", "r²SCAN": 62.7}, {"member": "ordered SiGe", "note": "It's rough in HSE06, for a reason that its own record gives. In r²SCAN the guest has moved 0.8 Å off the site of the Ge that it replaces, so it isn't a plain substitution.", "r²SCAN": 76.2, "HSE06": 76.0}]}, {"quantity": "the guest's mean stiffness against being moved alone, as a change in per cent from that of the atom that it replaces", "methods_and_checks": ["Each value is from VASP's force constants in that method, our T-matrix for one defect, and phono3py's Boltzmann equation, with our own sum over the three lowest branches. HSE06 and PBEsol take part of their force constants from r²SCAN, so the three aren't independent. Scattering by free carriers is left out, and for dopants that give them the measured added resistivity is typically four times r²SCAN's. For other impurities r²SCAN's is typically off by a factor of 1.6, either way. Both missed our pass mark of 1.5."], "members": [{"member": "Ge", "note": "It's rough in r²SCAN, for a reason that its own record gives. In r²SCAN the guest has moved 0.8 Å off the site of the Ge that it replaces, so it isn't a plain substitution.", "r²SCAN": -28.0}, {"member": "ordered SiGe", "note": "It's rough in HSE06, for a reason that its own record gives. In r²SCAN the guest has moved 0.8 Å off the site of the Ge that it replaces, so it isn't a plain substitution.", "r²SCAN": -31.0, "HSE06": -33.0}]}]}